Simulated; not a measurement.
{"formula": "C10H11BrO", "space_group": "P2_1", "property": "band gap under pressure", "method": {"name": "r²SCAN+rVV10, from cells of slightly less and more volume with the shape and atoms relaxed, at 0 K", "program": "dft", "known_error": "In our tests of r²SCAN on nine mostly stiff crystals without moments, the gap's dE/d ln V was on average 1.0 eV from the measured one and its dE/dP 7 meV per GPa, though a soft crystal's error per GPa can be many times that."}, "notes": ["Its molecules, chains or layers are only weakly bound to one another, so the modulus, and any slope per GPa, is rough.", "The remaining notes are on the crystal's structure and ground state.", "In a crystal of molecules, the gap in r²SCAN+rVV10 was typically 35 to 45% narrower than by G₀W₀ in our tests."], "values": {"gap_slope_with_pressure_meV_per_GPa": -136, "gap_slope_with_log_volume_eV": 1.48, "least_direct_gap_slope_with_log_volume_eV": 1.31, "hydrostatic_bulk_modulus_GPa": 10.9}, "structure": {"cell": {"a": 7.619, "b": 5.077, "c": 11.485, "beta": 102.4}, "sites": [["C", "2a", 0.0269, 0, 0.124], ["C", "2a", 0.0922, 0.3072, 0.2868], ["C", "2a", 0.0857, 0.8939, 0.7385], ["C", "2a", 0.1417, 0.1045, 0.6606], ["C", "2a", 0.1486, 0.1109, 0.2191], ["C", "2a", 0.1497, 0.588, 0.9023], ["C", "2a", 0.2087, 0.7852, 0.8349], ["C", "2a", 0.3426, 0.1008, 0.6659], ["C", "2a", 0.4031, 0.8689, 0.8655], ["C", "2a", 0.4468, 0.1038, 0.7937], ["H", "2a", 0.0681, 0.8453, 0.0707], ["H", "2a", -0.0078, 0.7587, 0.4892], ["H", "2a", 0.1154, 0.2991, 0.6958], ["H", "2a", 0.1861, 0.3921, 0.3618], ["H", "2a", 0.2441, 0.5018, 0.9772], ["H", "2a", 0.2867, 0.0436, 0.2424], ["H", "2a", 0.3799, 0.263, 0.6144], ["H", "2a", 0.4079, 0.2869, 0.8322], ["H", "2a", 0.4088, 0.6141, 0.2026], ["H", "2a", 0.441, 0.9137, 0.9609], ["H", "2a", 0.4871, 0.7017, 0.8513], ["O", "2a", 0.0393, 0.0819, 0.5429], ["Br", "2a", 0.407, 0.7871, 0.5803]], "relaxed_in": "r²SCAN+rVV10", "starting_structure": "a measured one from the Crystallography Open Database"}, "ground_state": {"method": "r²SCAN+rVV10", "program": "dft", "energy_above_hull_meV_per_atom": 142, "band_gap_eV": 4.45, "magnetic_order": "none"}, "notes_on_the_results": {"notes": ["With 2% less and more volume (steps of 0.02 in ln V), and the shape and atoms relaxed, the pressure changes by +0.24 and −0.20 GPa, which is a bulk modulus of 10.9 GPa. Each 1% of volume changes a by 0.40%, b by 0.23% and c by 0.40%, and the angles too.", "The r²SCAN+rVV10 gap changes by −30 meV when squeezed and by +29 meV when stretched, so dE/d ln V is 1.48 eV and dE/dP is −136.3 meV per GPa.", "The least direct gap changes by −27 meV when squeezed and by +26 meV when stretched, so its dE/d ln V is 1.31 eV and its dE/dP is −120.9 meV per GPa."]}, "run_times": {"this_property": ["r²SCAN+rVV10 relaxation in a fixed cell, 9 runs (46 atoms, 96 k-points): from 32 s (1 step) to 1.9 min (8 steps) on 16 vCPUs (Intel Xeon), summing to 9.4 min.", "r²SCAN+rVV10 single point with band energies, 3 runs (46 atoms, 24 k-points, bands at 37 k-points): 13 to 21 s each on 16 vCPUs, summing to 48 s.", "Together these used 2.7 vCPU-hours."]}}